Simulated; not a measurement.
{"title": "The residual resistivity of CoSi2 (fluorite) with F on sites of Co, 12.1 for each 100 of all its sites, which is 36% of its Co sites", "composition, at.%": {"Co": 21.3, "Si": 66.7, "F": 12.1}, "the perfect crystal": "CoSi2 (fluorite), Fm-3m (225)", "series": ["The residual resistivity of CoSi2 (fluorite) with F on sites of Co", "The residual resistivity of CoSi2 (fluorite) with defects, about 12 for each 100 of all the crystal's sites", "The residual resistivity of silicides with F on sites of the other element, about 12 for each 100 of all the crystal's sites"], "method": "The Kubo–Greenwood formula, summed by our own script on the levels and velocities of plane-wave PAW DFT in VASP 6.6.1, in r²SCAN, PBEsol and LDA, all on structures that PBEsol relaxed at 520 eV on 2×2×2 k-points. Each method has one self-consistent run on each cell, on 8 other inequivalent k-points, at 400 eV, with a Gaussian smearing of 0.1 eV and the PBE PAW datasets F, Si and Co. These cells have no spin, since PBEsol, begun with parallel moments, had kept none over 0.15 μB by the end of its relaxation, though its iterations can lose weak ones. A periodic cell conducts perfectly by itself, so each one's conductivity, as a mean over directions, was summed with an added scattering rate η of 0.1 to 0.5 eV (a Lorentzian's half width), and fitted to 1/(ρ + aη) + cη. The result is the cells' mean ρ, and the extrapolation is our own. The atoms are at rest, so it leaves out phonons, as well as grain boundaries, surfaces, spin–orbit coupling and localisation beyond the cell.", "structures found by": "Three supercells of different shapes each had 69 Co and 138 Si sites. In each, 25 random Co atoms were replaced by F. Each cell was shaken and relaxed on the learned potential PET-MAD, and PBEsol then relaxed its atoms and its cell. The disorder is frozen in, and wasn't annealed. We didn't calculate whether the crystal would hold so much, or would hold it in this form, so a real film may instead have other defects, clusters or a second phase.", "our tests": "We compared about 680 of our results with about 3 defects for each 100 sites, in PBEsol, with the dilute limit by another method and program, which they needn't match exactly. In hosts with ample carriers, about 530 defects with no spin gave a median of 0.99 times that limit, with four fifths between 0.78 and 1.22 times, and all between 0.3 and 2.5. Another 70 weak scatterers, whose limit is under 5 µΩ·cm, gave 0.8 to 2.3 times, and 34 that were run with spin 0.2 to 1.9. In semimetals and other hosts with few carriers, 46 gave 0.1 to 3.3 times. That leaves out the cases that we call unresolved and ten whose guests lay in another place, and no larger amount was compared. The functionals share these errors, so their spread is no bound on them.", "lab check": "This method narrowly passed its lab check on crystals. r²SCAN (or PBEsol, for three with moments) was off by a factor of 1.32 on average, where our limit for passing is 1.35, against the measured residual resistivities of 21 crystals with 2 to 26% of vacancies or solutes. It gave 0.6 to 1.3 times the measured value, but 3.5 times for one nitride whose perfect crystal is unstable. It put in the right order all ten pairs that differ only in amount, and whose measured values differ by over 20%. None had interstitials or exchanged atoms, and none was of NiAl, TiN, Ru, Mo, Rh or Ir.", "doubts": ["Some of these results are doubtful; see the notes after them."], "results": {"r²SCAN": {"the residual resistivity, in µΩ·cm": 398, "the same from each cell alone, µΩ·cm": [419, 374, 400], "the same from η of 0.2 to 0.6 eV, µΩ·cm": 396, "the same for the perfect crystal, which should give zero, µΩ·cm": 0.3, "states at the Fermi level, per eV and atom": 0.21, "the perfect crystal's states there": 0.31}, "PBEsol": {"the residual resistivity, in µΩ·cm": 351, "the same from each cell alone, µΩ·cm": [369, 325, 359], "the same from η of 0.2 to 0.6 eV, µΩ·cm": 348, "the same for the perfect crystal, which should give zero, µΩ·cm": 0.4, "states at the Fermi level, per eV and atom": 0.23, "the perfect crystal's states there": 0.34}, "LDA": {"the residual resistivity, in µΩ·cm": 345, "the same from each cell alone, µΩ·cm": [362, 318, 354], "the same from η of 0.2 to 0.6 eV, µΩ·cm": 341, "the same for the perfect crystal, which should give zero, µΩ·cm": 0.4, "states at the Fermi level, per eV and atom": 0.23, "the perfect crystal's states there": 0.34}}, "the methods' range, as % of their mean": 15, "the resistivity over the number of defects for each 100 of all the sites, µΩ·cm": {"r²SCAN": 33, "PBEsol": 29, "LDA": 29}, "each element's rough share of the states at the Fermi level within the atoms' spheres, in r²SCAN, %": {"Co": 60, "Si": 37, "F": 3}, "the relaxed cells, in PBEsol": {"density, g/cm³": 4.22, "the perfect crystal's density, g/cm³": 5.09, "swelling over the perfect crystal with as many sites, % by volume (unsure by 0.5 points or more)": 5.5, "the largest principal strain of any cell against the perfect crystal, at equal volumes, % (unsure by up to 2 points)": 3.4, "rms move of the atoms from their sites, Å": 0.57, "shortest and typical distance from an atom of the first element to the nearest of the second, Å": {"F–F": [2.29, 3.63], "F–Co": [2.55, 2.91], "F–Si": [1.66, 1.78], "Co–Co": [3.38, 3.71], "Co–Si": [2.15, 2.23], "Si–Si": [2.28, 2.44]}}, "the first cell": {"vectors, Å": [[5.419, -7.808, 8.313], [-10.847, -7.881, -2.839], [8.137, -7.931, -11.213]], "atoms, Å": [["F", 5.39, -14.33, -8.7], ["F", 8.12, -14.01, -5.3], ["F", 0.25, -19.41, -5.82], ["F", -2.66, -14.07, -10.26], ["F", 2.13, -10.48, -9.24], ["F", 4.25, -9.66, -8.66], ["F", 3.3, -12.21, -5.23], ["F", -2.67, -17.14, -4.67], ["F", 5.45, -6.4, -6.44], ["F", -2.78, -9.77, -7.66], ["F", -3.57, -12.69, -5.32], ["F", -2.77, -16.91, -1.95], ["F", 0.28, -14.58, -3.13], ["F", 2.6, -14.8, -0.14], ["F", 5.38, -13.82, 2.19], ["F", -2.7, -17.62, 0.44], ["F", 1.08, -7.88, -2.04], ["F", 2.07, -3.62, -2.82], ["F", -1.14, -11.03, 0.07], ["F", 4.45, -8.74, 5.59], ["F", -5.0, -12.03, 2.57], ["F", -0.96, -8.14, 2.81], ["F", 3.19, -4.68, 2.42], ["F", -1.43, -13.02, 6.17], ["F", 10.23, -15.72, -5.13], ["Si", 1.48, -14.5, -9.89], ["Si", 4.0, -12.02, -7.46], ["Si", 4.46, -11.97, -9.96], ["Si", 6.89, -9.18, -6.96], ["Si", 6.98, -9.23, -9.91], ["Si", -1.2, -14.69, -9.69], ["Si", 1.53, -17.2, -7.25], ["Si", 4.26, -14.48, -4.23], ["Si", 3.87, -14.41, -6.86], ["Si", 6.74, -11.53, -4.28], ["Si", 6.61, -11.71, -7.03], ["Si", -1.05, -17.23, -7.17], ["Si", -1.31, -17.19, -9.93], ["Si", 1.38, -14.52, -7.3], ["Si", 4.26, -17.0, -4.4], ["Si", 6.82, -14.33, -1.34], ["Si", 6.89, -14.45, -4.05], ["Si", 9.36, -11.92, -1.21], ["Si", 9.13, -11.67, -4.51], ["Si", 1.61, -17.03, -4.42], ["Si", 6.76, -16.85, -1.7], ["Si", 3.8, -6.74, -6.68], ["Si", 9.35, -14.4, -1.0], ["Si", 1.79, -19.3, -1.65], ["Si", 1.71, -19.56, -4.12], ["Si", 4.29, -17.03, -1.67], ["Si", -1.17, -11.6, -9.86], ["Si", 1.36, -9.19, -6.85], ["Si", -1.19, -14.59, -7.11], ["Si", 1.12, -12.06, -4.22], ["Si", 1.43, -12.02, -7.1], ["Si", 3.88, -9.1, -4.12], ["Si", 3.7, -9.09, -6.66], ["Si", -3.86, -14.66, -7.03], ["Si", 5.95, -7.54, -8.51], ["Si", -1.38, -12.18, -7.06], ["Si", 1.8, -14.39, -4.83], ["Si", 3.93, -11.99, -1.51], ["Si", 4.2, -11.54, -3.97], ["Si", 6.34, -9.37, -1.72], ["Si", 6.56, -9.15, -4.36], ["Si", -1.83, -14.49, -3.64], ["Si", 1.45, -16.99, -1.74], ["Si", 3.84, -14.42, 1.11], ["Si", 4.31, -14.4, -1.69], ["Si", 6.72, -11.6, 1.29], ["Si", 6.89, -11.86, -1.42], ["Si", -1.01, -17.21, -1.49], ["Si", -0.93, -16.73, -4.24], ["Si", 1.3, -14.56, -1.68], ["Si", 1.32, -6.74, -6.95], ["Si", -6.08, -12.01, -7.28], ["Si", 9.47, -11.66, 1.5], ["Si", -4.22, -9.09, -6.77], ["Si", -3.76, -12.39, -7.77], ["Si", -1.36, -9.35, -4.35], ["Si", -1.21, -9.1, -6.9], ["Si", 1.16, -6.11, -4.02], ["Si", -1.25, -12.11, -4.23], ["Si", 0.93, -9.62, -1.43], ["Si", 1.17, -9.39, -4.28], ["Si", 4.07, -6.45, -1.42], ["Si", 3.89, -6.36, -3.95], ["Si", -4.23, -11.75, -4.07], ["Si", -1.56, -14.44, -1.21], ["Si", 1.26, -12.16, 0.98], ["Si", 1.16, -12.19, -1.44], ["Si", 3.79, -9.3, 1.14], ["Si", 3.8, -9.23, -1.5], ["Si", -4.27, -14.37, -1.21], ["Si", -4.24, -14.84, -3.79], ["Si", -1.36, -12.05, -1.62], ["Si", 1.14, -14.48, 1.56], ["Si", 3.75, -11.62, 3.84], ["Si", 3.77, -11.94, 1.04], ["Si", 6.56, -9.22, 4.13], ["Si", 6.27, -8.89, 0.88], ["Si", -1.45, -14.48, 1.38], ["Si", 6.07, -11.61, 3.59], ["Si", -6.74, -9.23, -4.17], ["Si", -1.34, -16.98, 1.45], ["Si", -4.1, -6.54, -4.18], ["Si", -4.02, -9.24, -4.21], ["Si", -1.44, -6.49, -1.62], ["Si", -1.24, -6.83, -3.94], ["Si", 1.22, -3.46, -1.36], ["Si", -4.0, -11.82, -1.43], ["Si", -1.35, -9.09, 1.25], ["Si", -1.41, -9.07, -1.83], ["Si", 1.2, -6.47, 1.09], ["Si", 1.65, -6.17, -1.67], ["Si", -6.58, -11.66, -1.6], ["Si", -6.73, -11.82, -4.15], ["Si", -3.99, -9.24, -1.5], ["Si", -1.64, -11.97, 1.57], ["Si", 1.43, -8.98, 3.91], ["Si", 1.1, -9.2, 0.92], ["Si", 4.36, -6.35, 4.5], ["Si", 4.11, -6.73, 1.2], ["Si", -3.99, -11.61, 1.21], ["Si", -1.31, -14.55, 4.03], ["Si", -3.94, -3.87, -1.51], ["Si", 1.26, -11.71, 4.05], ["Si", 4.56, -9.26, 7.17], ["Si", 3.67, -9.28, 3.65], ["Si", -3.69, -14.18, 4.3], ["Si", -4.2, -14.57, 1.38], ["Si", -1.24, -11.51, 4.05], ["Si", -9.3, -8.99, -3.97], ["Si", -6.43, -6.73, -1.21], ["Si", -6.73, -9.18, -1.42], ["Si", 4.16, -14.65, -9.97], ["Si", -3.96, -6.53, -1.53], ["Si", -1.28, -3.97, 1.15], ["Si", -1.36, -3.86, -1.67], ["Si", -9.4, -9.15, -1.36], ["Si", -4.02, -9.15, 1.25], ["Si", 6.93, -14.08, -6.78], ["Si", -1.19, -6.4, 0.78], ["Si", 9.34, -11.94, -6.99], ["Si", 1.21, -3.9, 1.17], ["Si", 1.42, -17.12, -9.93], ["Si", -3.58, -11.77, 4.44], ["Si", 6.93, -16.88, -4.32], ["Si", -1.49, -9.08, 4.26], ["Si", 9.8, -13.71, -3.28], ["Si", 0.97, -6.43, 3.44], ["Si", 1.47, -19.62, -7.03], ["Si", -6.76, -11.89, 1.19], ["Si", 4.16, -17.0, -7.11], ["Si", 7.19, -19.41, -4.21], ["Si", 4.53, -8.96, -10.18], ["Si", 9.48, -16.94, -4.28], ["Si", 1.78, -21.89, -4.44], ["Si", 12.19, -14.12, -4.15], ["Si", 4.25, -19.69, -4.28], ["Si", -1.1, -14.39, -12.71], ["Si", 1.36, -11.99, -10.09], ["Co", 0.07, -15.73, -11.28], ["Co", 2.99, -13.14, -11.15], ["Co", 5.58, -10.45, -11.42], ["Co", 0.1, -18.6, -8.7], ["Co", 2.79, -15.8, -8.53], ["Co", 8.08, -10.65, -8.49], ["Co", 2.96, -18.42, -5.72], ["Co", 5.58, -15.54, -5.68], ["Co", 5.63, -18.34, -3.1], ["Co", 8.31, -15.56, -2.68], ["Co", -2.55, -16.03, -8.28], ["Co", 0.06, -13.1, -8.64], ["Co", 0.27, -15.88, -5.89], ["Co", 5.27, -10.39, -5.75], ["Co", 0.03, -18.4, -3.06], ["Co", 2.9, -15.72, -2.95], ["Co", 5.61, -13.01, -2.98], ["Co", 5.46, -15.74, -0.12], ["Co", 8.08, -13.12, 0.34], ["Co", -0.04, -10.75, -5.85], ["Co", 2.43, -7.65, -5.12], ["Co", 2.4, -10.7, -2.76], ["Co", 5.37, -7.77, -2.87], ["Co", -0.08, -15.77, -0.09], ["Co", 5.3, -10.61, -0.18], ["Co", -5.51, -10.51, -5.6], ["Co", -2.65, -7.81, -5.51], ["Co", -5.42, -13.16, -2.75], ["Co", -2.6, -10.68, -2.94], ["Co", -2.9, -13.22, 0.1], ["Co", 2.69, -7.72, -0.07], ["Co", -2.82, -15.79, 2.7], ["Co", -0.14, -13.05, 2.77], ["Co", 2.25, -10.63, 2.2], ["Co", 5.22, -7.99, 2.69], ["Co", -8.09, -10.49, -2.76], ["Co", -5.36, -7.91, -2.82], ["Co", -2.72, -5.15, -2.98], ["Co", -5.37, -10.5, -0.1], ["Co", -2.58, -7.89, -0.19], ["Co", 0.09, -5.11, -0.52], ["Co", -2.65, -10.35, 2.68], ["Co", 0.12, -10.2, 5.43], ["Co", 2.83, -23.4, -5.72]]}, "notes_on_the_results": {"doubts": ["Above about 300 µΩ·cm, localisation and the functionals' too small gaps matter, so the true value may be far higher.", "In the relaxation up to 19% of a cell's atoms on sites moved by over 0.6 Å, so the lattice has partly rebuilt itself, and the name says only how it began.", "A cell changed its shape by 3%, which a film's surroundings might not allow."]}, "run_times": ["relaxations with the learned potential PET-MAD, and not DFT, 4 runs (207 atoms): 48 to 348 s each on 4 vCPUs (AMD EPYC).", "PBEsol test for moments, in VASP, 4 runs (207 atoms): 1,099 to 2,175 s each on 32 vCPUs (AMD EPYC, Intel Xeon).", "PBEsol relaxation, in VASP, 9 runs (207 atoms): 954 to 5,602 s each on 32 vCPUs (AMD EPYC, Intel Xeon).", "r²SCAN single point with optical matrix elements, in VASP, 6 runs (207 atoms): 1,421 to 4,319 s each on 32 vCPUs (AMD EPYC, Intel Xeon).", "PBEsol single point with optical matrix elements, in VASP, 6 runs (207 atoms): 939 to 2,827 s each on 32 vCPUs (AMD EPYC, Intel Xeon).", "LDA single point with optical matrix elements, in VASP, 6 runs (207 atoms): 1,078 to 2,420 s each on 32 vCPUs (AMD EPYC, Intel Xeon)."]}